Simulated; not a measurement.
{"property": "hyperfine couplings of a paramagnetic defect, as ESR and ENDOR would see them", "host": "α-Al₂O₃", "formula": "Al2O3", "defect": "C on a site of O next to Ca on a site of Al", "symbol": "C_O–Ca_Al", "charge": 0, "spin_S": "1/2", "method": "Every coupling is calculated by DFT, and not measured, in the plane-wave PAW program VASP 6.6.1 (a patched build), with the tensors as in Szász, Hornos, Marsman and Gali (Phys. Rev. B 88, 075202). Each is under its method's name: the screened hybrid HSE06; DD-PBE0, an unscreened hybrid with a share of 1/ε∞ = 0.322 of exact exchange (with ε∞ from r²SCAN in our DFT code); the meta-GGA r²SCAN; or the GGA PBEsol. With less exact exchange a trapped carrier tends to spread further. The cell has 190 sites, on r²SCAN's lattice from our DFT code, with the Γ point alone, a cutoff of 400 eV and the PAW files Al_GW, C, Ca_sv_GW and O. The starting structure and the spin came from an earlier search over sites, shapes and spins, in r²SCAN and HSE06 in our DFT code. HSE06 relaxed it at that spin, aiming at forces under 0.05 eV/Å. Each method was then made self-consistent at that one structure and spin, from HSE06's orbitals. The contact term includes VASP's perturbative term for the core's polarisation at C and O, which VASP finds with a GGA's potential in every method. It leaves out the frozen core's polarisation at Al and Ca. The calculation is scalar-relativistic, with no spin–orbit coupling, and so has no g shift and no orbital term. It has no vibrations either. Nuclear spins, moments and abundances are from EasySpin's table, after Stone (IAEA INDC(NDS)-0658 and 0650).", "lab_check": "For nuclei other than transition-metal guests' own, the method passed its check against 73 measured couplings of 45 centres: HSE06's median error in a coupling's size was 7%, with 65 within 30%. DD-PBE0's was 7%, r²SCAN's 10% and PBEsol's 19%. HSE06's median error in 16 measured quadrupole couplings' sizes was 8%, and 58 of 71 centres had the point group of their source's model. Signs weren't checked, and many of the measured values were read from abstracts or from others' tables. Another 8 measured centres have no finished calculation.", "known_error": "In tests in HSE06 on a few centres, the largest coupling of the atom with the most spin changed by up to 7% in a cell twice as large (5 centres, in SiC, AlN, Si₃N₄ and HfO₂), by up to 3% with a higher cutoff and finer grids (9 centres), and by under 1% when relaxed further (10). In the first two of those tests, weaker couplings changed by up to 11% and 6%. All of those were at the Γ point. For five more centres in smaller cells of InGaZnO₄, In₂O₃ and ZnO, three of them at a mean-value point, the higher cutoff and finer grids changed none by over 4%. In narrower gaps the spin reaches further, and the errors are larger: for Se⁺ in Si, in PBEsol, 512 sites on a mesh changed the nearest Si's coupling by about 20%, and a weaker one by over a factor of two. Each PAW file was tested on a few small radicals or free ions, against all-electron X2C in PySCF in the same functional, with the coupling's operator by our own code. Each isotope below has VASP's error in a for the worst test with s-like spin, and for the worst with pure p or d spin, whose a comes from polarisation alone, where there was such a test. Those errors are percentages of the all-electron HSE06 value, and a positive one lies on the side away from zero. With p or d spin, much of r²SCAN's and PBEsol's difference from HSE06 in a is this error in the core's treatment, so b and the atoms' spins compare the functionals more fairly. The field gradients weren't tested in that way. Quadrupole couplings of B, Zn, Ga, Ge and In may be somewhat off. Searching 61 defects again, with three times the random moves, found a lower state at 7 of their 183 stable charges (4%).", "definitions": "Couplings are for H = S·A·I, with the state's whole spin S, and include the sign of the isotope's magnetic moment. The isotropic part a is the contact term. The axial part b is half of the dipolar principal value of largest size, so an axial tensor has a + 2b along its axis and a − b across it. At g = 2, 28.0 MHz splits a line by 1 mT. Vzz is the electric field gradient's principal value of largest size, and η is |Vxx − Vyy|/|Vzz|. In the methods other than HSE06, b and Vzz are from the principal values whose axes lie nearest to HSE06's. An atom's spin is the net spin, in electrons, of all the space that is nearer to it than to any other atom, so a vacancy's is shared among its neighbours. The parts by angular momentum are those within its PAW sphere, which misses much of a diffuse orbital and can take in some of a neighbour's. Places are in Å from the defect's middle. They and the axes are in the Cartesian frame of the primitive cell below. A small v is a vacancy.", "notes": ["In the search this charge was never the lowest, at any Fermi level in the gap, so it would be seen only out of equilibrium, as after light or irradiation.", "The quadrupole coupling of Al may be somewhat too small, through its PAW file."], "structure_in_HSE06": {"in_words": "One C lies 0.93 Å from a 4-fold site of O, with 1 O at 1.51 Å, 3 Al at 1.91 to 2.14 Å and 1 Ca at 2.31 Å. One Ca lies 0.44 Å from a 6-fold site of Al, with 5 O at 2.10 to 2.48 Å and 1 C at 2.31 Å. Those two atoms are 2.31 Å apart.", "atoms_as_element_x_y_z_spin": ["C 0.37 -1.08 -0.20 0.63", "Ca -0.37 1.08 0.20 0.01", "O 0.47 -2.58 -0.32 0.05", "Al -0.41 -1.39 1.52 0.00", "Al -0.54 -1.40 -1.89 0.04", "O -2.36 1.46 -0.35 0.00", "O 0.60 2.90 -0.32 0.00", "Al 2.00 -0.14 -1.22 0.05", "O 1.08 1.32 1.96 0.00", "O -1.23 0.03 2.05 0.00", "O -1.98 -1.40 -0.41 0.11", "O -1.21 2.62 1.94 0.00", "O 1.30 -1.58 2.05 0.01", "O 1.20 -1.33 -2.60 0.00", "Al 2.05 -2.82 0.63 0.01", "O 2.92 -1.46 -0.28 0.04"]}, "spin_on_all_atoms_by_element": {"HSE06": {"Al": 0.1, "C": 0.64, "Ca": 0.01, "O": 0.25}, "DD-PBE0": {"Al": 0.1, "C": 0.65, "Ca": 0.01, "O": 0.24}, "r²SCAN": {"Al": 0.1, "C": 0.63, "Ca": 0.01, "O": 0.27}, "PBEsol": {"Al": 0.11, "C": 0.58, "Ca": 0.01, "O": 0.3}}, "isotopes": {"¹³C": {"I": "1/2", "γ/2π_MHz/T": 10.708, "natural_abundance_percent": 1.07, "tests_on_radicals": {"with s-like spin": {"all_electron_a_in_HSE06_MHz": 288, "VASP's_error_percent": {"HSE06": 1, "r²SCAN": 9, "PBEsol": 5}}, "with pure p spin": {"all_electron_a_in_HSE06_MHz": 83.2, "VASP's_error_percent": {"HSE06": 5, "r²SCAN": 40, "PBEsol": 19}}, "VASP's_error_in_b_in_HSE06_percent": 3}}, "⁴³Ca": {"I": "7/2", "γ/2π_MHz/T": -2.869, "Q_barn": -0.0408, "natural_abundance_percent": 0.135, "tests_on_radicals": {"with s-like spin": {"all_electron_a_in_HSE06_MHz": -299, "VASP's_error_percent": {"HSE06": 2, "r²SCAN": 3, "PBEsol": 3}}, "VASP's_error_in_b_in_HSE06_percent": -3}}, "²⁷Al": {"I": "5/2", "γ/2π_MHz/T": 11.103, "Q_barn": 0.1466, "natural_abundance_percent": 100.0, "tests_on_radicals": {"with s-like spin": {"all_electron_a_in_HSE06_MHz": 640, "VASP's_error_percent": {"HSE06": -1, "r²SCAN": -5, "PBEsol": 0}}, "with pure p spin": {"all_electron_a_in_HSE06_MHz": -118, "VASP's_error_percent": {"HSE06": 4, "r²SCAN": 11, "PBEsol": -4}}, "VASP's_error_in_b_in_HSE06_percent": 0}}, "¹⁷O": {"I": "5/2", "γ/2π_MHz/T": -5.774, "Q_barn": -0.0256, "natural_abundance_percent": 0.038, "tests_on_radicals": {"with s-like spin": {"all_electron_a_in_HSE06_MHz": -275, "VASP's_error_percent": {"HSE06": 3, "r²SCAN": 15, "PBEsol": 6}}, "with pure p spin": {"all_electron_a_in_HSE06_MHz": -58.8, "VASP's_error_percent": {"HSE06": 5, "r²SCAN": 69, "PBEsol": 19}}, "VASP's_error_in_b_in_HSE06_percent": 2}}}, "about_the_shells": "No symmetry was imposed on the runs. The approximate point group has those of the crystal's operations that keep the nearby atoms within 0.07 Å (0.2 Å in a flexible network, if its bonds match), and the main spins and their couplings within 15%, in HSE06 or on a mesh if one was run. Spins and tensors are averaged over it, since the supercell and its k-point often have less symmetry than the defect. Where they split like nuclei by more than that, the group found is too low. A shell is the nuclei of one element that lie about as far from the defect's middle and whose principal values match within about 5% of the largest, by symmetry or by chance. Its values are their mean, and its place, neighbours and axis are those of one of them. Only the defect's own atoms, those with the most spin and the most strongly coupled are given, and none that lies nearly as close to the defect's image in the next cell. The values are for one frozen structure, whose spin can be gathered on fewer atoms than ESR finds. A real centre that hops or tunnels between like distortions shows their average, and one on another of the host's sites may differ.", "approximate_point_group": "C1", "shells": [{"nucleus": "¹³C", "count": 1, "role": "the defect's own and the one with the most spin in HSE06", "place_Å": "0.37 -1.08 -0.20", "neighbours": "1 O at 1.51 Å, 3 Al at 1.91 to 2.14 Å and 1 Ca at 2.31 Å", "spin_on_each_atom": {"HSE06": 0.635, "DD-PBE0": 0.646, "r²SCAN": 0.631, "PBEsol": 0.584}, "spin_in_its_sphere_in_HSE06": {"s": 0.02, "p": 0.361}, "isotropic_a_MHz": {"HSE06": 55.4, "DD-PBE0": 59.7, "r²SCAN": 114, "PBEsol": 42.2}, "core's_part_of_a_in_HSE06_MHz": -76.3, "axial_b_MHz": {"HSE06": 67.7, "DD-PBE0": 68.6, "r²SCAN": 70.0, "PBEsol": 61.5}, "principal_values_in_HSE06_MHz": [191, -14.4, -10.2], "axis_of_b_in_HSE06": "0.97 0.04 0.25"}, {"nucleus": "⁴³Ca", "count": 1, "role": "the defect's own", "place_Å": "-0.37 1.08 0.20", "from_the_nearest_atom_with_the_most_spin_Å": 2.31, "neighbours": "5 O at 2.10 to 2.48 Å and 1 C at 2.31 Å", "spin_on_each_atom": {"HSE06": 0.007, "DD-PBE0": 0.006, "r²SCAN": 0.005, "PBEsol": 0.01}, "spin_in_its_sphere_in_HSE06": {"s": -0.001, "d": 0.003}, "isotropic_a_MHz": {"HSE06": 2.75, "DD-PBE0": 3.1, "r²SCAN": 4.16, "PBEsol": 1.55}, "axial_b_MHz": {"HSE06": -0.87, "DD-PBE0": -0.88, "r²SCAN": -0.94, "PBEsol": -0.89}, "principal_values_in_HSE06_MHz": [3.77, 3.47, 1.01], "axis_of_b_in_HSE06": "0.69 0.68 0.26", "quadrupole_coupling_eQVzz/h_MHz": {"HSE06": -5.33, "DD-PBE0": -5.37, "r²SCAN": -5.33, "PBEsol": -5.27}, "η_in_HSE06": 0.14}, {"nucleus": "²⁷Al", "count": 1, "place_Å": "-0.54 -1.40 -1.89", "from_the_nearest_atom_with_the_most_spin_Å": 1.94, "neighbours": "5 O at 1.77 to 2.20 Å and 1 C at 1.94 Å", "spin_on_each_atom": {"HSE06": 0.043, "DD-PBE0": 0.044, "r²SCAN": 0.042, "PBEsol": 0.04}, "spin_in_its_sphere_in_HSE06": {"s": 0.011, "p": 0.019, "d": 0.011}, "isotropic_a_MHz": {"HSE06": 97.7, "DD-PBE0": 99.2, "r²SCAN": 94.2, "PBEsol": 95.2}, "axial_b_MHz": {"HSE06": 10.1, "DD-PBE0": 10.3, "r²SCAN": 9.71, "PBEsol": 8.99}, "principal_values_in_HSE06_MHz": [118, 87.9, 87.3], "axis_of_b_in_HSE06": "0.39 0.29 0.87", "quadrupole_coupling_eQVzz/h_MHz": {"HSE06": -8.75, "DD-PBE0": -8.75, "r²SCAN": -8.65, "PBEsol": -8.81}, "η_in_HSE06": 0.89}, {"nucleus": "¹⁷O", "count": 1, "place_Å": "-1.98 -1.40 -0.41", "from_the_nearest_atom_with_the_most_spin_Å": 2.38, "neighbours": "3 Al at 1.82 to 2.07 Å", "spin_on_each_atom": {"HSE06": 0.115, "DD-PBE0": 0.111, "r²SCAN": 0.119, "PBEsol": 0.133}, "spin_in_its_sphere_in_HSE06": {"s": 0.01, "p": 0.095}, "isotropic_a_MHz": {"HSE06": -77.9, "DD-PBE0": -79.8, "r²SCAN": -82.9, "PBEsol": -70.9}, "core's_part_of_a_in_HSE06_MHz": 15.1, "axial_b_MHz": {"HSE06": -19.1, "DD-PBE0": -18.5, "r²SCAN": -19.7, "PBEsol": -21.0}, "principal_values_in_HSE06_MHz": [-116, -59.1, -58.6], "axis_of_b_in_HSE06": "0.95 0.27 0.13", "quadrupole_coupling_eQVzz/h_MHz": {"HSE06": 2.48, "DD-PBE0": 2.49, "r²SCAN": 2.33, "PBEsol": 2.3}, "η_in_HSE06": 0.65}, {"nucleus": "²⁷Al", "count": 1, "place_Å": "2.00 -0.14 -1.22", "from_the_nearest_atom_with_the_most_spin_Å": 2.14, "neighbours": "5 O at 1.85 to 1.99 Å and 1 C at 2.14 Å", "spin_on_each_atom": {"HSE06": 0.047, "DD-PBE0": 0.047, "r²SCAN": 0.045, "PBEsol": 0.049}, "spin_in_its_sphere_in_HSE06": {"s": 0.007, "p": 0.015, "d": 0.008}, "isotropic_a_MHz": {"HSE06": 64.8, "DD-PBE0": 63.9, "r²SCAN": 62.8, "PBEsol": 71.8}, "axial_b_MHz": {"HSE06": 7.9, "DD-PBE0": 7.95, "r²SCAN": 7.6, "PBEsol": 7.67}, "principal_values_in_HSE06_MHz": [80.6, 57.2, 56.5], "axis_of_b_in_HSE06": "0.76 0.29 -0.58", "quadrupole_coupling_eQVzz/h_MHz": {"HSE06": -3.08, "DD-PBE0": -3.1, "r²SCAN": -2.99, "PBEsol": -3.09}, "η_in_HSE06": 0.61}, {"nucleus": "¹⁷O", "count": 1, "place_Å": "2.92 -1.46 -0.28", "from_the_nearest_atom_with_the_most_spin_Å": 2.58, "neighbours": "4 Al at 1.85 to 1.96 Å", "spin_on_each_atom": {"HSE06": 0.044, "DD-PBE0": 0.043, "r²SCAN": 0.045, "PBEsol": 0.049}, "spin_in_its_sphere_in_HSE06": {"s": 0.003, "p": 0.033}, "isotropic_a_MHz": {"HSE06": -25.4, "DD-PBE0": -26.3, "r²SCAN": -28.0, "PBEsol": -21.9}, "core's_part_of_a_in_HSE06_MHz": 5.44, "axial_b_MHz": {"HSE06": -7.22, "DD-PBE0": -7.1, "r²SCAN": -7.66, "PBEsol": -7.71}, "principal_values_in_HSE06_MHz": [-39.8, -18.3, -18.1], "axis_of_b_in_HSE06": "0.88 -0.47 -0.07", "quadrupole_coupling_eQVzz/h_MHz": {"HSE06": 2.5, "DD-PBE0": 2.5, "r²SCAN": 2.39, "PBEsol": 2.37}, "η_in_HSE06": 0.84}, {"nucleus": "¹⁷O", "count": 1, "place_Å": "0.47 -2.58 -0.32", "from_the_nearest_atom_with_the_most_spin_Å": 1.51, "neighbours": "1 C at 1.51 Å and 3 Al at 1.86 to 2.20 Å", "spin_on_each_atom": {"HSE06": 0.053, "DD-PBE0": 0.052, "r²SCAN": 0.056, "PBEsol": 0.056}, "spin_in_its_sphere_in_HSE06": {"s": 0.001, "p": 0.036}, "isotropic_a_MHz": {"HSE06": -7.22, "DD-PBE0": -8.04, "r²SCAN": -16.4, "PBEsol": -2.43}, "core's_part_of_a_in_HSE06_MHz": 6.76, "axial_b_MHz": {"HSE06": -10.6, "DD-PBE0": -10.6, "r²SCAN": -10.1, "PBEsol": -10.5}, "principal_values_in_HSE06_MHz": [-28.4, 4.43, 2.35], "axis_of_b_in_HSE06": "0.96 -0.20 0.21", "quadrupole_coupling_eQVzz/h_MHz": {"HSE06": -9.07, "DD-PBE0": -9.15, "r²SCAN": -9.07, "PBEsol": -8.58}, "η_in_HSE06": 0.79}, {"nucleus": "²⁷Al", "count": 1, "place_Å": "2.05 -2.82 0.63", "from_the_nearest_atom_with_the_most_spin_Å": 2.56, "neighbours": "6 O at 1.84 to 2.02 Å", "spin_on_each_atom": {"HSE06": 0.005, "DD-PBE0": 0.005, "r²SCAN": 0.005, "PBEsol": 0.006}, "spin_in_its_sphere_in_HSE06": {"s": 0.002, "p": 0.001, "d": 0.001}, "isotropic_a_MHz": {"HSE06": 18.3, "DD-PBE0": 17.4, "r²SCAN": 18.7, "PBEsol": 22.9}, "axial_b_MHz": {"HSE06": 1.37, "DD-PBE0": 1.33, "r²SCAN": 1.38, "PBEsol": 1.5}, "principal_values_in_HSE06_MHz": [21.0, 17.3, 16.5], "axis_of_b_in_HSE06": "0.81 -0.27 0.52", "quadrupole_coupling_eQVzz/h_MHz": {"HSE06": 1.99, "DD-PBE0": 2.01, "r²SCAN": 1.91, "PBEsol": 1.9}, "η_in_HSE06": 0.48}], "agreement_between_methods": {"about": "Each is against HSE06. The overlap is 1 − Σ|s − s′|/Σ(|s| + |s′|) over all atoms, and is 1 where their spins are the same. The counts and the mean are over the shells above that have a principal value of 5 MHz or more in HSE06, and the mean is of the changes' sizes, in the principal value whose axis lies nearest to that of HSE06's largest.", "DD-PBE0": {"overlap_of_the_atoms'_spins": 0.99, "shells_with_the_same_sign_of_a": "7 of 7", "same_strongest_shell": true, "mean_change_in_the_largest_principal_value_percent": 2}, "r²SCAN": {"overlap_of_the_atoms'_spins": 0.99, "shells_with_the_same_sign_of_a": "7 of 7", "same_strongest_shell": true, "mean_change_in_the_largest_principal_value_percent": 12}, "PBEsol": {"overlap_of_the_atoms'_spins": 0.95, "shells_with_the_same_sign_of_a": "7 of 7", "same_strongest_shell": true, "mean_change_in_the_largest_principal_value_percent": 11}}, "host_crystal": {"space_group": "R-3c", "primitive_cell_Å": ["-4.7596 0.0000 0.0000", "2.3798 -4.1219 0.0000", "-2.3798 1.3740 4.3321"], "supercell_matrix": [[-2, -3, -1], [0, 2, -1], [3, 0, -1]], "nearest_image_Å": 12.7}, "run_times": ["a rough start in PBEsol or PBEsol+U, an HSE06 relaxation, and the couplings in HSE06 and then in the three other methods, in VASP (190 atoms): 3,149 s on 16 vCPUs (Intel Xeon)."]}